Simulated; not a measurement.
{"formula": "Mn2O3F", "space_group": "Cmcm", "property": "magnetic ground state among collinear orders", "method": {"name": "r²SCAN+U (U = 1.7 eV on Mn)", "program": "dft", "known_error": "On oxides and halides with a U in our tests, it told rightly whether a magnet has a net moment or is an antiferromagnet in 158 of 184, missed measured ordered moments by 0.3 μB on average, and gave an order to 10 of 11 that really have none. Its competing phases and elements may have used any of our builds. Put on one zero, their energies agreed within 0.13 meV per atom in nine of ten, but about one magnetic run in fifty ended in another state."}, "notes": ["The moments are spins alone, and a site's is that within a sphere whose radius is about 0.4 of its atom's shortest bond.", "A label such as Mn1 counts that element's sites, in the structure's order.", "In our tests on oxides, the gap in r²SCAN with a U missed measured ones by 0.5 eV on average, and was about as often too wide as too narrow."], "caution": "Some of these results are doubtful; see the notes after them.", "values": {"magnetic_order": "ferromagnetic", "kind_of_order_is_decided_in_this_method": true, "net_moment_μB_per_formula_unit": 7.0, "magnetisation_T": 1.36, "site_moments_μB": {"Mn1": 3.35, "Mn2": 2.73, "O1": -0.05, "O2": -0.03, "F": 0.06}, "list_of_orders": [{"order": "parallel spins", "energy_meV_per_magnetic_atom": 0}, {"order": "spins opposed in none of the Mn1–Mn1 pairs at 2.96 Å, none of the Mn2–Mn2 pairs at 2.98 Å, none of the Mn1–Mn2 pairs at 3.42 Å, half at 3.46 Å and none at 3.70 Å", "energy_meV_per_magnetic_atom": 8.0}, {"order": "spins opposed in none of the Mn1–Mn1 pairs at 2.96 Å, none of the Mn2–Mn2 pairs at 2.98 Å, none of the Mn1–Mn2 pairs at 3.42 Å, all at 3.46 Å and none at 3.70 Å", "energy_meV_per_magnetic_atom": 14.5}, {"order": "spins opposed in all of the Mn1–Mn1 pairs at 2.96 Å, all of the Mn2–Mn2 pairs at 2.98 Å, half of the Mn1–Mn2 pairs at 3.42 Å, half at 3.46 Å and half at 3.70 Å", "energy_meV_per_magnetic_atom": 26}]}, "structure": {"cell": {"a": 6.249, "b": 6.478, "c": 5.918}, "sites": [["Mn", "4a", 0, 0, 0], ["Mn", "4c", 0, 0.4762, 0.25], ["O", "4c", 0, 0.1882, 0.25], ["O", "8e", 0.3081, 0, 0], ["F", "4c", 0, 0.7751, 0.25]], "relaxed_in": "r²SCAN+U (U = 1.7 eV on Mn)", "starting_structure": "a calculated one from the Materials Project"}, "ground_state": {"method": "r²SCAN+U", "program": "dft", "energy_above_hull_meV_per_atom": 41}, "notes_on_the_results": {"notes": ["By their coarse meshes of k-points, the list's energies can be several meV off.", "Another structure of this formula, one from the Materials Project in space group Amm2, lies 8 meV per atom below the crystal.", "This is the lowest state found from 13 collinear starts. The list's distances and energies, per Mn, are from rougher runs with fewer k-points, on the structure relaxed from parallel spins. With the two compared states relaxed and with the full k-points, the best other state of short period (spins opposed in none of the Mn1–Mn1 pairs at 2.96 Å, none of Mn2–Mn2 at 2.98 Å, none of Mn1–Mn2 at 3.42 Å, all at 3.46 Å and none at 3.70 Å) lies 12.4 meV per Mn higher. An order that turns over less often, as with two layers up and two down, or unevenly, as with one spin in four, lies closer to parallel spins, at +7.3 meV per Mn with the full k-points, but isn't counted as the best other state. The gap depends on the magnetic order: on the k-points of the final runs in r²SCAN+U, an order with opposed spins at +12.4 meV per Mn has a gap about 0.4 eV wider than the given order's. The list leaves out further states, from +15.0 up.", "The electrons with a U may settle in several states, and this is the lowest that a search found in this cell."]}}